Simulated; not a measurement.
{"material": "Bi(0001) on MoB₂(10−14) (rhombohedral MoB₂ structure)", "family": "metal films on borides", "design": {"metal": "Bi(0001)", "substrate": "MoB2(10-14)"}, "interface": "Bi(0001) on MoB₂(10−14) (rhombohedral MoB₂ structure)", "metal_structure": "α-arsenic", "model": "A clean film on a clean face, at 0 K. It is strained to a common cell with at least six of its atoms to a layer, and never to a smaller one or a multiple of that, even where the two lattices match, so it usually meets the face at many different sites. The work of adhesion is the work to part them, or twice the metal's surface energy if that is less. The contact angle follows from it by the Young–Dupré equation.", "method": "r²SCAN+rVV10 with PAW at 450 eV, in the DFT code. The learned potential PET-MAD searched for the face's reconstruction and the film's placing, and DFT relaxed the lowest that it found, with the ceramic's lower half held and the film's outer layers rigid. There is no dipole correction. Each material's crystal and surface energy, and an insulator's band edges, were calculated once beforehand, and aren't among this design's timed runs.", "check_against_measurements": {"summary": "The work of adhesion was compared with published wetting, mostly read at second hand (Samsonov 1973, Passerone 2006 and 2007, and others). Nearly all is of liquid drops, whose works were divided by 0.78, the median ratio of the liquids' measured tensions to the calculated surface energies. On 18 pairs, changes were 1.21 J/m² off, against 1.36 for predicting none. All 18 were calculated to wet fully, though 13 were measured at over 90°, perhaps on oxidised faces. Each value is then twice the metal's surface energy, whatever the substrate. With one disputed pair, Cu on TiB₂, the method is no better than predicting no change. The height is unchecked. Those pairs are all on TiB₂, ZrB₂ and HfB₂, so the other borides are unchecked, as are films of Sb, Bi and compounds.", "properties": {"work of adhesion": {"bar": "missed, with an error in a change of 1.21 J/m² where at most 0.45 was allowed, and 55% of signs right where 80% were needed", "least_change_taken_as_resolved": "1.3 J/m²"}}}, "warnings": ["There is no spin–orbit coupling, which weakens the bonds of metallic bismuth, and lowers the conduction edge of a compound of lead or bismuth."], "work_of_adhesion_J_per_m2": 0.62, "work_to_part_J_per_m2": 1.13, "work_to_part_before_sides_relax_J_per_m2": 1.44, "work_to_part_by_PET_MAD_J_per_m2": 0.64, "contact_angle_degrees": 0, "metal_surface_energy_J_per_m2": 0.31, "ceramic_surface_energy_mean_of_both_faces_J_per_m2": 2.72, "first_layer_above_highest_ceramic_atom_angstrom": 2.31, "first_layer_to_nearest_ceramic_atom": {"Bi–B": {"least_angstrom": 2.72, "mean_angstrom": 3.08}, "Bi–Mo": {"least_angstrom": 2.83, "mean_angstrom": 2.96}}, "in_the_top_angstrom_of_a_cell_of_the_bare_face": "4 B and 2 Mo", "area_angstrom2": 140.3, "film_principal_strains": [0.0448, -0.0515], "angle_as_laid_between_film_shortest_in_plane_bond_and_face_shortest_repeat_degrees": 0.0, "k_mesh": [3, 2, 1], "crystals": ["MoB₂ is indexed in R-3m, with a = 3.010 Å, c = 20.848 Å, as DFT relaxed it. It started from the Materials Project's entry mp-2331, which PET-MAD relaxed first.", "Bi is indexed in R-3m, with a = 4.521 Å, c = 12.034 Å, as DFT relaxed it. It started from the Crystallography Open Database's entry 9009658, which PET-MAD relaxed first."], "structure_relaxed_by_PET_MAD": {"cell_angstrom": [[3.261, -8.419, 0.0], [15.578, 2.806, 0.0], [0.0, 0.0, 31.208]], "elements": ["B", "B", "B", "B", "B", "B", "Mo", "Mo", "Mo", "Mo", "Mo", "Mo", "B", "B", "B", "B", "B", "B", "B", "B", "B", "B", "B", "B", "Mo", "Mo", "Mo", "Mo", "Mo", "Mo", "B", "B", "B", "B", "B", "B", "B", "B", "B", "B", "B", "B", "Mo", "Mo", "Mo", "Mo", "Mo", "Mo", "B", "B", "B", "B", "B", "B", "B", "B", "B", "B", "B", "B", "Mo", "Mo", "Mo", "Mo", "Mo", "Mo", "B", "B", "B", "B", "B", "B", "B", "B", "B", "B", "B", "B", "Mo", "Mo", "Mo", "Mo", "Mo", "Mo", "B", "B", "B", "B", "B", "B", "B", "B", "B", "B", "B", "B", "Mo", "Mo", "Mo", "Mo", "Mo", "Mo", "B", "B", "B", "B", "B", "B", "B", "B", "B", "B", "B", "B", "Mo", "Mo", "Mo", "Mo", "Mo", "Mo", "B", "B", "B", "B", "B", "B", "B", "B", "B", "B", "B", "B", "Mo", "Mo", "Mo", "Mo", "Mo", "Mo", "B", "B", "B", "B", "B", "B", "Bi", "Bi", "Bi", "Bi", "Bi", "Bi", "Bi", "Bi", "Bi", "Bi", "Bi", "Bi", "Bi", "Bi", "Bi", "Bi", "Bi", "Bi", "Bi", "Bi", "Bi", "Bi", "Bi", "Bi", "Bi", "Bi", "Bi", "Bi", "Bi", "Bi", "Bi", "Bi", "Bi", "Bi", "Bi", "Bi", "Bi", "Bi", "Bi", "Bi", "Bi", "Bi", "Bi", "Bi", "Bi", "Bi", "Bi", "Bi"], "positions_angstrom": [[8.762, -6.287, 5.642], [7.675, -3.481, 5.642], [16.007, -3.481, 5.642], [6.588, -0.674, 5.642], [14.92, -0.674, 5.642], [13.833, 2.132, 5.642], [9.791, -4.276, 5.605], [8.704, -1.469, 5.605], [17.036, -1.469, 5.605], [7.617, 1.337, 5.605], [15.949, 1.337, 5.605], [18.123, -4.276, 5.605], [4.694, -7.864, 5.5], [3.608, -5.057, 5.5], [11.94, -5.057, 5.5], [2.52, -2.251, 5.5], [10.853, -2.251, 5.5], [9.766, 0.556, 5.5], [4.639, -6.271, 6.03], [3.552, -3.465, 6.03], [11.885, -3.465, 6.03], [2.465, -0.658, 6.03], [10.798, -0.658, 6.03], [12.972, -6.271, 6.03], [6.736, -7.073, 6.47], [5.649, -4.266, 6.47], [13.982, -4.266, 6.47], [4.562, -1.46, 6.47], [12.895, -1.46, 6.47], [11.808, 1.346, 6.47], [7.838, -5.031, 6.341], [6.751, -2.225, 6.341], [15.084, -2.225, 6.341], [5.664, 0.582, 6.341], [13.996, 0.582, 6.341], [16.171, -5.031, 6.341], [9.156, -4.522, 7.714], [8.069, -1.716, 7.714], [16.401, -1.716, 7.714], [6.982, 1.091, 7.714], [15.314, 1.091, 7.714], [17.488, -4.522, 7.714], [4.124, -8.085, 7.805], [3.038, -5.278, 7.805], [11.37, -5.278, 7.805], [1.95, -2.472, 7.805], [10.283, -2.472, 7.805], [9.196, 0.335, 7.805], [5.235, -6.041, 7.842], [4.148, -3.234, 7.842], [12.481, -3.234, 7.842], [3.061, -0.428, 7.842], [11.394, -0.428, 7.842], [13.568, -6.041, 7.842], [6.139, -7.305, 8.647], [5.052, -4.498, 8.647], [13.384, -4.498, 8.647], [3.965, -1.692, 8.647], [12.297, -1.692, 8.647], [11.21, 1.115, 8.647], [7.292, -5.244, 8.709], [6.205, -2.438, 8.709], [14.537, -2.438, 8.709], [5.118, 0.369, 8.709], [13.45, 0.369, 8.709], [15.624, -5.244, 8.709], [9.522, -5.994, 8.776], [8.435, -3.188, 8.776], [16.767, -3.188, 8.776], [7.348, -0.382, 8.776], [15.68, -0.382, 8.776], [14.593, 2.425, 8.776], [3.552, -8.306, 10.062], [2.465, -5.502, 10.062], [10.798, -5.502, 10.062], [1.38, -2.696, 10.063], [9.706, -2.701, 10.052], [8.617, 0.112, 10.049], [4.691, -6.25, 10.14], [3.603, -3.448, 10.14], [11.935, -3.443, 10.132], [2.516, -0.638, 10.139], [10.845, -0.64, 10.127], [13.024, -6.254, 10.133], [6.922, -7.0, 10.21], [5.838, -4.196, 10.208], [14.168, -4.196, 10.207], [4.749, -1.39, 10.209], [13.092, -1.386, 10.191], [12.002, 1.422, 10.192], [6.708, -5.471, 11.022], [5.632, -2.664, 11.017], [13.963, -2.66, 11.007], [4.542, 0.148, 11.015], [12.883, 0.148, 10.994], [15.049, -5.468, 11.009], [8.943, -6.218, 11.048], [7.855, -3.416, 11.051], [16.19, -3.416, 11.05], [6.769, -0.604, 11.052], [15.107, -0.605, 11.051], [14.014, 2.206, 11.044], [2.822, -6.973, 11.116], [1.732, -4.172, 11.129], [10.069, -4.164, 11.115], [0.648, -1.368, 11.12], [8.953, -1.374, 11.103], [11.159, -6.984, 11.116], [4.092, -6.478, 12.486], [3.017, -3.685, 12.488], [11.344, -3.651, 12.469], [1.941, -0.867, 12.494], [10.214, -0.89, 12.35], [12.453, -6.5, 12.47], [6.299, -7.254, 12.437], [5.2, -4.43, 12.443], [13.551, -4.433, 12.406], [4.13, -1.633, 12.41], [12.43, -1.614, 12.4], [11.361, 1.148, 12.395], [7.359, -5.228, 12.715], [6.274, -2.411, 12.733], [14.584, -2.425, 12.725], [5.176, 0.39, 12.733], [13.514, 0.396, 12.7], [15.668, -5.232, 12.729], [8.362, -6.445, 13.339], [7.256, -3.652, 13.325], [15.576, -3.652, 13.334], [6.154, -0.844, 13.318], [14.469, -0.853, 13.304], [13.402, 1.957, 13.324], [9.384, -4.424, 13.266], [8.327, -1.621, 13.271], [16.627, -1.633, 13.257], [7.224, 1.163, 13.256], [15.541, 1.172, 13.245], [17.706, -4.442, 13.275], [4.282, -8.026, 13.2], [3.205, -5.22, 13.263], [11.529, -5.221, 13.133], [2.149, -2.404, 13.226], [10.489, -2.381, 13.265], [9.413, 0.397, 13.251], [12.601, -12.372, 16.077], [11.051, -7.805, 16.045], [13.557, -4.189, 15.892], [14.568, -8.918, 14.926], [17.699, -4.775, 16.129], [19.391, -8.459, 15.824], [22.136, -5.003, 15.546], [23.892, -9.541, 15.442], [8.633, -6.566, 17.556], [10.376, -10.64, 17.117], [13.488, -6.588, 17.796], [14.843, -11.072, 17.624], [16.429, -7.448, 17.26], [19.064, -11.202, 17.42], [22.044, -7.716, 17.072], [20.19, -3.56, 17.41], [6.883, -4.448, 20.084], [8.514, -8.658, 20.084], [11.186, -4.799, 20.084], [12.816, -9.009, 20.084], [15.488, -5.15, 20.084], [17.118, -9.359, 20.084], [19.79, -5.501, 20.084], [21.42, -9.71, 20.084], [12.469, -11.698, 21.697], [10.838, -7.488, 21.697], [13.51, -3.63, 21.697], [15.141, -7.839, 21.697], [17.812, -3.98, 21.697], [19.443, -8.19, 21.697], [22.114, -4.331, 21.697], [23.745, -8.541, 21.697], [8.861, -5.968, 24.096], [10.492, -10.178, 24.096], [13.163, -6.319, 24.096], [14.794, -10.529, 24.096], [17.465, -6.67, 24.096], [19.096, -10.88, 24.096], [21.767, -7.021, 24.096], [20.137, -2.811, 24.096], [6.883, -4.448, 25.708], [8.514, -8.658, 25.708], [11.186, -4.799, 25.708], [12.816, -9.009, 25.708], [15.488, -5.15, 25.708], [17.118, -9.359, 25.708], [19.79, -5.501, 25.708], [21.42, -9.71, 25.708]]}, "structure_relaxed_by_DFT": {"cell_angstrom": [[3.261, -8.419, 0.0], [15.578, 2.806, 0.0], [0.0, 0.0, 31.208]], "elements": ["B", "B", "B", "B", "B", "B", "Mo", "Mo", "Mo", "Mo", "Mo", "Mo", "B", "B", "B", "B", "B", "B", "B", "B", "B", "B", "B", "B", "Mo", "Mo", "Mo", "Mo", "Mo", "Mo", "B", "B", "B", "B", "B", "B", "B", "B", "B", "B", "B", "B", "Mo", "Mo", "Mo", "Mo", "Mo", "Mo", "B", "B", "B", "B", "B", "B", "B", "B", "B", "B", "B", "B", "Mo", "Mo", "Mo", "Mo", "Mo", "Mo", "B", "B", "B", "B", "B", "B", "B", "B", "B", "B", "B", "B", "Mo", "Mo", "Mo", "Mo", "Mo", "Mo", "B", "B", "B", "B", "B", "B", "B", "B", "B", "B", "B", "B", "Mo", "Mo", "Mo", "Mo", "Mo", "Mo", "B", "B", "B", "B", "B", "B", "B", "B", "B", "B", "B", "B", "Mo", "Mo", "Mo", "Mo", "Mo", "Mo", "B", "B", "B", "B", "B", "B", "B", "B", "B", "B", "B", "B", "Mo", "Mo", "Mo", "Mo", "Mo", "Mo", "B", "B", "B", "B", "B", "B", "Bi", "Bi", "Bi", "Bi", "Bi", "Bi", "Bi", "Bi", "Bi", "Bi", "Bi", "Bi", "Bi", "Bi", "Bi", "Bi", "Bi", "Bi", "Bi", "Bi", "Bi", "Bi", "Bi", "Bi", "Bi", "Bi", "Bi", "Bi", "Bi", "Bi", "Bi", "Bi", "Bi", "Bi", "Bi", "Bi", "Bi", "Bi", "Bi", "Bi", "Bi", "Bi", "Bi", "Bi", "Bi", "Bi", "Bi", "Bi"], "positions_angstrom": [[8.762, -6.287, 5.642], [7.675, -3.481, 5.642], [16.007, -3.481, 5.642], [6.588, -0.674, 5.642], [14.92, -0.674, 5.642], [13.833, 2.132, 5.642], [9.791, -4.276, 5.605], [8.704, -1.469, 5.605], [17.036, -1.469, 5.605], [7.617, 1.337, 5.605], [15.949, 1.337, 5.605], [18.123, -4.276, 5.605], [4.694, -7.864, 5.5], [3.608, -5.057, 5.5], [11.94, -5.057, 5.5], [2.52, -2.251, 5.5], [10.853, -2.251, 5.5], [9.766, 0.556, 5.5], [4.639, -6.271, 6.03], [3.552, -3.465, 6.03], [11.885, -3.465, 6.03], [2.465, -0.658, 6.03], [10.798, -0.658, 6.03], [12.972, -6.271, 6.03], [6.736, -7.073, 6.47], [5.649, -4.266, 6.47], [13.982, -4.266, 6.47], [4.562, -1.46, 6.47], [12.895, -1.46, 6.47], [11.808, 1.346, 6.47], [7.838, -5.031, 6.341], [6.751, -2.225, 6.341], [15.084, -2.225, 6.341], [5.664, 0.582, 6.341], [13.996, 0.582, 6.341], [16.171, -5.031, 6.341], [9.156, -4.522, 7.714], [8.069, -1.716, 7.714], [16.401, -1.716, 7.714], [6.982, 1.091, 7.714], [15.314, 1.091, 7.714], [17.488, -4.522, 7.714], [4.124, -8.085, 7.805], [3.038, -5.278, 7.805], [11.37, -5.278, 7.805], [1.95, -2.472, 7.805], [10.283, -2.472, 7.805], [9.196, 0.335, 7.805], [5.235, -6.041, 7.842], [4.148, -3.234, 7.842], [12.481, -3.234, 7.842], [3.061, -0.428, 7.842], [11.394, -0.428, 7.842], [13.568, -6.041, 7.842], [6.139, -7.305, 8.647], [5.052, -4.498, 8.647], [13.384, -4.498, 8.647], [3.965, -1.692, 8.647], [12.297, -1.692, 8.647], [11.21, 1.115, 8.647], [7.292, -5.244, 8.709], [6.205, -2.438, 8.709], [14.537, -2.438, 8.709], [5.118, 0.369, 8.709], [13.45, 0.369, 8.709], [15.624, -5.244, 8.709], [9.522, -5.994, 8.776], [8.435, -3.188, 8.776], [16.767, -3.188, 8.776], [7.348, -0.382, 8.776], [15.68, -0.382, 8.776], [14.593, 2.425, 8.776], [3.534, -8.315, 10.046], [2.444, -5.51, 10.041], [10.78, -5.508, 10.044], [1.357, -2.7, 10.041], [9.69, -2.705, 10.033], [8.598, 0.108, 10.036], [4.686, -6.255, 10.131], [3.592, -3.453, 10.12], [11.932, -3.447, 10.129], [2.507, -0.641, 10.128], [10.833, -0.644, 10.113], [13.017, -6.251, 10.13], [6.909, -7.008, 10.192], [5.825, -4.2, 10.19], [14.155, -4.198, 10.192], [4.733, -1.395, 10.197], [13.073, -1.394, 10.186], [11.981, 1.418, 10.185], [6.712, -5.472, 10.998], [5.633, -2.662, 10.985], [13.963, -2.663, 10.996], [4.537, 0.143, 10.998], [12.878, 0.148, 10.976], [15.047, -5.464, 10.995], [8.924, -6.224, 11.016], [7.849, -3.423, 11.025], [16.172, -3.424, 11.018], [6.756, -0.607, 11.029], [15.094, -0.613, 11.033], [13.997, 2.203, 11.018], [2.818, -6.978, 11.095], [1.722, -4.17, 11.096], [10.063, -4.166, 11.094], [0.641, -1.368, 11.105], [8.952, -1.373, 11.082], [11.15, -6.982, 11.099], [4.098, -6.483, 12.468], [3.001, -3.691, 12.391], [11.341, -3.668, 12.45], [1.928, -0.871, 12.449], [10.221, -0.887, 12.317], [12.437, -6.484, 12.462], [6.307, -7.248, 12.421], [5.211, -4.427, 12.397], [13.55, -4.428, 12.423], [4.136, -1.647, 12.397], [12.452, -1.61, 12.392], [11.382, 1.162, 12.381], [7.356, -5.225, 12.718], [6.3, -2.402, 12.681], [14.614, -2.412, 12.713], [5.188, 0.393, 12.712], [13.542, 0.41, 12.666], [15.685, -5.227, 12.726], [8.38, -6.438, 13.305], [7.279, -3.638, 13.283], [15.626, -3.634, 13.3], [6.173, -0.84, 13.304], [14.507, -0.833, 13.28], [13.428, 1.97, 13.308], [9.405, -4.42, 13.243], [8.349, -1.61, 13.248], [16.678, -1.615, 13.258], [7.236, 1.179, 13.249], [15.574, 1.19, 13.25], [17.736, -4.434, 13.252], [4.303, -8.021, 13.234], [3.218, -5.208, 13.225], [11.532, -5.216, 13.214], [2.164, -2.404, 13.187], [10.49, -2.374, 13.213], [9.411, 0.394, 13.198], [12.395, -12.343, 16.016], [10.853, -7.923, 15.991], [13.235, -4.335, 15.464], [14.577, -8.856, 14.954], [17.719, -4.632, 16.098], [19.293, -8.645, 15.83], [21.789, -4.907, 15.422], [23.318, -9.067, 15.174], [8.418, -6.609, 17.276], [10.033, -10.74, 16.97], [13.336, -6.747, 17.36], [14.739, -11.07, 17.361], [16.608, -7.418, 16.989], [18.686, -11.449, 17.167], [21.646, -7.416, 17.298], [20.103, -3.118, 17.237], [6.829, -4.669, 19.649], [8.459, -8.879, 19.649], [11.131, -5.02, 19.649], [12.761, -9.23, 19.649], [15.433, -5.371, 19.649], [17.063, -9.58, 19.649], [19.735, -5.722, 19.649], [21.365, -9.931, 19.649], [12.414, -11.919, 21.262], [10.784, -7.709, 21.262], [13.455, -3.85, 21.262], [15.086, -8.06, 21.262], [17.757, -4.201, 21.262], [19.388, -8.411, 21.262], [22.059, -4.552, 21.262], [23.69, -8.762, 21.262], [8.806, -6.189, 23.66], [10.437, -10.399, 23.66], [13.108, -6.54, 23.66], [14.739, -10.75, 23.66], [17.41, -6.891, 23.66], [19.041, -11.1, 23.66], [21.712, -7.242, 23.66], [20.082, -3.032, 23.66], [6.829, -4.669, 25.273], [8.459, -8.879, 25.273], [11.131, -5.02, 25.273], [12.761, -9.23, 25.273], [15.433, -5.371, 25.273], [17.063, -9.58, 25.273], [19.735, -5.722, 25.273], [21.365, -9.931, 25.273]]}, "work_of_adhesion_is_capped": "The calculated work to part is larger than the metal's own work of cohesion, so the work of adhesion is the latter. The work to part is the interface's, and a margin of under about 0.1 J/m² doesn't settle which would break first.", "run_times": ["search of a film's placings with PET-MAD (192 atoms): 227 s on 16 vCPUs (AMD EPYC).", "r²SCAN+rVV10 relaxation of a slab, 5 runs (48 to 192 atoms): 60 to 1,581 s each on 16 vCPUs (AMD EPYC, Intel Xeon)."]}